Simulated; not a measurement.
{"material": "amorphous Al₃₇Sn₃₆Zn₂₇ oxide", "family": "amorphous oxide semiconductors", "design": {"base": "Zn", "second": "Sn", "second_percent": 36, "third": "Al", "third_percent": 37, "fourth": null, "fourth_percent": 0}, "nominal_atomic_percent": {"Al": 14.54, "O": 60.71, "Sn": 14.15, "Zn": 10.61}, "method": "One cell of this glass, which learned potentials quenched from the melt and DFT then relaxed. One cell's values scatter about the glass's. Springs kept the hot anions from pairing. So fast a quench leaves more disorder than a real glass has, and the composition may really crystallise or unmix. VASP then calculated the cells in r²SCAN+rVV10 at one k-point, without spin. A cell counts as relaxed if no force is over 0.15 eV/Å. A learned potential proposes how the ions follow a strain or a field, and directions in which it slides are pinned. That can leave one cell's modulus a fifth too high. The moduli are Voigt's averages, an upper bound. Neighbours are counted within 1.32 times the cation's usual distance to its three nearest anions, and their means are over the cations. The mean bond length averages each kind of bond's median. The formation energy is from the elements' crystals and molecules, whose runs had their own cutoff and k-meshes, with no correction. The electrons' responses are plain r²SCAN's. The spectrum is of independent electrons on a finer mesh, with the empty bands raised by HSE06's shift. Tauc's line is fitted where α is 30,000 to 200,000 per cm, and no gap is given where it ends well below the cells' lowest transitions. The index is at 633 nm, from ε∞ in a finite field, with that spectrum's dispersion.", "check_against_measurements": {"summary": "Against measurements on dense films and bulk glasses of oxides and oxynitrides, this method's mean error, and its root-mean-square error in a change, were: density 1% low and 5% (45 cases); Young's modulus 18% low and 21% (29 cases); index 1% high and 3% (34 cases); dielectric constant κ 3% low and 37% (76 cases); Tauc gap 13% low and 23% (31 cases, and 1 with no value). Over amorphous materials of all sorts, they were 1% high and 2% for 50 bond lengths, and 1% high and 13% for 53 coordination numbers. No formation energy or thermal conductivity was compared.", "properties": {"density": {"bar": "met", "least_change_taken_as_resolved": "12%"}, "Young's modulus": {"bar": "missed, with an error in a change of 21% (23% among films), against a bar of 11% and 64% for predicting no change", "least_change_taken_as_resolved": "26%"}, "refractive index": {"bar": "missed, with an error in a change of 4.1% among films, against a bar of 3.5% and 19% for predicting no change", "least_change_taken_as_resolved": "7%"}, "dielectric constant κ": {"bar": "missed, with an error in a change of 37% (45% among films), against a bar of 15% and 90% for predicting no change", "least_change_taken_as_resolved": "57%"}, "mean bond length": {"bar": "missed, with an error in a change of 2.7% among films, against a bar of 2% and 22% for predicting no change", "least_change_taken_as_resolved": "4%"}, "mean coordination number": {"bar": "missed, with an error in a change of 13% (15% among films), against a bar of 10% and 69% for predicting no change", "least_change_taken_as_resolved": "17%"}}}, "atoms_in_the_cell": {"Al": 14, "O": 59, "Sn": 14, "Zn": 10}, "density_g_per_cm3": 5.108, "youngs_modulus_gpa": 126.744, "mean_coordination": 4.921, "mean_bond_length_angstrom": 1.953, "formation_energy_ev_per_atom": -2.243, "static_dielectric_constant": 10.855, "refractive_index": 1.88, "bulk_modulus_gpa": 105.112, "shear_modulus_gpa": 48.784, "electronic_dielectric_constant": 3.425, "hse06_gap_between_levels_at_gamma_ev": 2.891, "failures": [], "structure_from_the_learned_potential": {"cubic_cell_side_angstrom": 10.577, "positions_angstrom": {"Al": [[5.315, 8.741, 2.148], [3.419, 2.013, 6.666], [9.329, 6.941, 9.33], [3.22, 6.019, 2.122], [3.14, 4.916, 5.021], [8.764, 10.025, 8.542], [0.815, 8.595, 9.666], [10.305, 9.207, 2.875], [9.861, 1.115, 0.459], [5.975, 9.957, 10.235], [5.56, 0.284, 4.675], [7.666, 5.073, 8.196], [1.489, 0.118, 1.509], [4.712, 1.157, 1.888]], "O": [[1.123, 2.1, 3.16], [10.035, 7.644, 2.16], [3.072, 0.719, 1.797], [9.609, 8.729, 9.47], [5.614, 10.362, 1.369], [7.105, 6.779, 5.613], [4.707, 9.467, 3.822], [1.397, 4.397, 5.039], [2.55, 9.013, 5.839], [8.116, 3.602, 9.24], [5.024, 7.557, 7.795], [2.85, 3.843, 9.105], [4.96, 2.704, 1.067], [3.882, 4.815, 3.372], [6.78, 1.032, 9.909], [5.234, 2.456, 8.356], [8.682, 6.096, 0.158], [6.468, 9.719, 6.001], [3.444, 6.622, 5.475], [9.435, 5.711, 8.019], [2.226, 1.5, 5.468], [7.295, 0.801, 4.228], [1.742, 9.64, 0.1], [7.433, 6.85, 8.676], [7.491, 4.208, 6.706], [10.203, 10.429, 1.626], [7.06, 4.149, 0.938], [0.05, 3.146, 7.012], [8.841, 2.27, 1.287], [8.834, 9.049, 6.996], [1.758, 5.963, 7.599], [0.528, 6.891, 9.901], [7.041, 9.507, 8.76], [3.825, 7.706, 2.301], [6.693, 3.743, 3.76], [6.875, 8.132, 2.563], [0.994, 1.68, 0.467], [9.177, 9.152, 4.199], [10.364, 0.661, 5.746], [1.476, 9.55, 3.12], [2.198, 4.992, 1.123], [0.219, 3.991, 9.896], [3.742, 3.73, 6.214], [5.845, 4.906, 9.001], [7.97, 0.987, 7.284], [4.791, 5.694, 1.065], [1.736, 8.951, 8.175], [9.617, 0.823, 9.312], [9.844, 5.985, 5.224], [4.798, 0.981, 6.211], [10.313, 4.449, 2.105], [4.823, 1.555, 3.587], [3.275, 6.809, 9.435], [5.716, 8.259, 0.255], [8.343, 5.944, 3.254], [2.377, 1.249, 7.976], [1.837, 6.592, 3.334], [4.674, 10.267, 9.044], [9.193, 3.214, 4.504]], "Sn": [[1.808, 5.383, 9.764], [0.426, 2.483, 5.007], [6.261, 2.952, 10.043], [3.025, 7.571, 7.285], [6.003, 0.658, 7.808], [0.252, 5.11, 6.7], [2.93, 8.332, 4.013], [7.933, 4.881, 4.937], [5.244, 6.677, 9.8], [10.471, 6.026, 3.258], [9.107, 4.165, 0.507], [8.512, 10.475, 5.554], [5.534, 4.264, 2.279], [6.906, 8.073, 7.133]], "Zn": [[4.356, 4.198, 7.954], [1.438, 10.456, 6.574], [7.785, 7.789, 4.162], [1.479, 2.451, 9.256], [2.836, 10.402, 9.268], [8.106, 7.159, 1.578], [1.301, 3.31, 1.657], [9.135, 2.396, 8.019], [8.066, 2.286, 3.172], [2.869, 1.344, 3.68]]}}, "structure_relaxed_by_dft": {"cubic_cell_side_angstrom": 10.574, "positions_angstrom": {"Al": [[5.313, 8.74, 2.138], [3.413, 2.008, 6.66], [9.32, 6.939, 9.337], [3.223, 6.021, 2.126], [3.139, 4.912, 5.025], [8.768, 10.023, 8.53], [0.815, 8.583, 9.665], [10.298, 9.196, 2.858], [9.857, 1.108, 0.449], [5.984, 9.961, 10.232], [5.556, 0.286, 4.669], [7.663, 5.071, 8.203], [1.493, 0.108, 1.499], [4.71, 1.157, 1.886]], "O": [[1.11, 2.111, 3.161], [10.034, 7.625, 2.156], [3.071, 0.721, 1.801], [9.606, 8.722, 9.456], [5.623, 10.365, 1.369], [7.09, 6.768, 5.617], [4.703, 9.471, 3.813], [1.394, 4.406, 5.037], [2.543, 9.005, 5.831], [8.116, 3.603, 9.241], [5.018, 7.58, 7.796], [2.842, 3.837, 9.095], [4.955, 2.702, 1.062], [3.88, 4.815, 3.373], [6.797, 1.033, 9.916], [5.247, 2.461, 8.355], [8.66, 6.087, 0.155], [6.467, 9.715, 5.986], [3.452, 6.611, 5.485], [9.426, 5.713, 8.023], [2.224, 1.51, 5.46], [7.294, 0.808, 4.225], [1.754, 9.618, 0.103], [7.423, 6.849, 8.678], [7.491, 4.2, 6.714], [10.195, 10.408, 1.603], [7.065, 4.132, 0.956], [0.053, 3.154, 7.014], [8.843, 2.263, 1.289], [8.832, 9.043, 6.983], [1.744, 5.978, 7.599], [0.521, 6.881, 9.91], [7.042, 9.508, 8.752], [3.82, 7.712, 2.29], [6.686, 3.74, 3.766], [6.865, 8.121, 2.568], [0.997, 1.664, 0.466], [9.179, 9.148, 4.19], [10.358, 0.671, 5.753], [1.469, 9.549, 3.106], [2.201, 4.998, 1.127], [0.222, 3.984, 9.903], [3.733, 3.725, 6.222], [5.848, 4.906, 9.011], [7.966, 0.983, 7.279], [4.801, 5.702, 1.076], [1.736, 8.933, 8.173], [9.627, 0.819, 9.295], [9.84, 6.001, 5.231], [4.793, 0.976, 6.206], [10.312, 4.455, 2.104], [4.826, 1.564, 3.584], [3.283, 6.79, 9.424], [5.707, 8.268, 0.252], [8.337, 5.932, 3.259], [2.373, 1.241, 7.966], [1.841, 6.6, 3.343], [4.677, 10.281, 9.049], [9.189, 3.224, 4.508]], "Sn": [[1.807, 5.376, 9.764], [0.428, 2.492, 5.012], [6.271, 2.947, 10.044], [3.028, 7.563, 7.278], [6.002, 0.66, 7.803], [0.248, 5.12, 6.701], [2.925, 8.343, 4.0], [7.921, 4.872, 4.941], [5.249, 6.679, 9.802], [10.475, 6.021, 3.27], [9.107, 4.162, 0.513], [8.513, 10.473, 5.543], [5.53, 4.258, 2.28], [6.901, 8.072, 7.13]], "Zn": [[4.362, 4.204, 7.956], [1.434, 10.449, 6.564], [7.784, 7.781, 4.166], [1.471, 2.44, 9.249], [2.836, 10.392, 9.255], [8.091, 7.132, 1.592], [1.302, 3.308, 1.65], [9.122, 2.404, 8.001], [8.066, 2.287, 3.165], [2.864, 1.374, 3.671]]}}, "run_times": ["melt and quench on the learned potential PET-MAD-S 1.6 (with VASP's single points, to correct its pressure), 6 runs (97 to 104 atoms): 2,392 to 3,412 s each on 16 vCPUs (AMD EPYC, Intel Xeon).", "r²SCAN+rVV10 relaxation in VASP, 6 runs (97 to 104 atoms): 571 to 1,361 s each on 16 vCPUs (AMD EPYC, Intel Xeon).", "r²SCAN response to a field in VASP, 4 runs (97 to 104 atoms): 1,137 to 2,482 s each on 16 vCPUs (AMD EPYC, Intel Xeon).", "r²SCAN+rVV10 force constants in VASP, 4 runs (97 to 104 atoms): 1,113 to 2,308 s each on 16 vCPUs (AMD EPYC, Intel Xeon).", "r²SCAN+rVV10 elastic constants in VASP, 6 runs (97 to 104 atoms): 1,361 to 3,163 s each on 16 vCPUs (AMD EPYC, Intel Xeon).", "HSE06 levels in VASP, 4 runs (97 to 104 atoms): 241 to 316 s each on 16 vCPUs (AMD EPYC, Intel Xeon).", "r²SCAN optical spectrum in VASP, 4 runs (97 to 104 atoms): 1,231 to 1,602 s each on 16 vCPUs (AMD EPYC, Intel Xeon)."]}